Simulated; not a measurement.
{"formula": "Na2CaI2Br2", "space_group": "C2/m", "property": "orbital make-up of the electronic states", "method": {"name": "r²SCAN+rVV10, with Löwdin's projections of the states", "program": "our DFT code", "known_error": "In our tests on 61 crystals, our DFT code and VASP agreed within 0.05 eV on a centre and 1 point on a share nine times in ten, but another choice of orbitals often changes a share by 10 to 60% of itself, and typically moves a centre by 0.1 eV, or by 0.3 for an early metal's d and 0.7 for a metal's p."}, "notes": ["Our DFT code projects the states on free atoms' orbitals, made orthogonal by Löwdin's method, and our own script averages over energy, so counts and shares are approximate.", "A shell's centre is the mean energy of the middle 80% of its filled states, over all its element's atoms, and its marks are the means around their 10% and 90% points. Its count includes its share of the bonds, so a formally empty shell has one too.", "Energies are from the valence-band top, and states are counted down to −17 eV. A shell may have gaps between its marks, so its centre is a mean and needn't be a level. Weight in a distant band can pull a mark far out, and the centre too.", "The shares of the highest filled and the lowest empty state are means over any states that are degenerate with them. Those within 0.3 eV can differ, since a flatter band nearby can outweigh that state.", "The rest of the states lies in shells that aren't named, such as most elements' outer s, or in no orbital, as between the atoms. At the lowest empty state it is so large that the named shells are a poor description. Most metals' empty p shells aren't projected on, so their neighbours' counts and shares take in part of that weight.", "The empty d shell of Ca is projected on for the shares, and not for the counts.", "The d shell of Ca is wide enough to take in part of the neighbours' states, so its weight in the filled states can be too high.", "These states are calculated without spin–orbit coupling, which would split Br 4p and I 5p.", "The remaining notes are on the crystal's structure and ground state.", "The gap of a halide in r²SCAN+rVV10 is typically 25 to 35% too narrow, by our tests.", "With spin–orbit coupling a gap in r²SCAN+rVV10 is usually too narrow, so it needn't be nearer the real one than the gap without."], "structure": {"cell": {"a": 15.323, "b": 4.287, "c": 7.672, "beta": 114.38}, "sites": [["Na", "4i", 0.2747, 0, 0.2789], ["Ca", "2a", 0, 0, 0], ["I", "4i", 0.1129, 0, 0.4318], ["Br", "4i", 0.3681, 0, 0.0098]], "relaxed_in": "r²SCAN+rVV10", "starting_structure": "a calculated one from the Alexandria database"}, "values": {"filled_shells": {"I 5p": {"electrons_per_atom": 5.7, "centre_eV": -1.17, "lower_mark_eV": -2.2, "upper_mark_eV": -0.3}, "Br 4p": {"electrons_per_atom": 5.7, "centre_eV": -2.59, "lower_mark_eV": -3.3, "upper_mark_eV": -1.7}}, "shares_within_0.3_eV_of_the_valence_band_top_percent": {"I 5p": 95, "Br 4p": 2, "Ca 3d": 1, "the rest": 1}, "shares_within_0.3_eV_of_the_conduction_band_bottom_percent": {"Ca 3d": 75, "Br 4p": 2, "I 5p": 1, "the rest": 23}, "shares_of_the_highest_filled_state_percent": {"I 5p": 99, "Br 4p": 1}, "shares_of_the_lowest_empty_state_percent": {"Ca 3d": 13, "I 5p": 1, "the rest": 86}}, "ground_state": {"method": "r²SCAN+rVV10", "program": "our DFT code", "energy_above_hull_meV_per_atom": 57, "magnetic_order": "none"}, "run_times": {"this_property": ["Our DFT code, r²SCAN+rVV10 single point with density of states, 2 runs (7 atoms, 144 k-points, 1,568-point k-mesh for the density of states): 27 to 28 s each on 16 vCPUs (Intel Xeon).", "Of these, the runs added for the analysis of the shells (methods run: r²SCAN+rVV10) used 7.2 vCPU-minutes.", "Of these, the runs added for the analysis of the band edges (methods run: r²SCAN+rVV10) used 7.5 vCPU-minutes.", "A calculation may also rest on runs that weren't added for it."]}}